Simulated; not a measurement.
{"formula": "Sr5Ca2Zn", "space_group": "Pbam", "property": "orbital make-up of the electronic states", "method": {"name": "r²SCAN, with Löwdin's projections of the states", "program": "our DFT code", "known_error": "In our tests on 61 crystals, our DFT code and VASP agreed within 0.05 eV on a centre and 1 point on a share nine times in ten, but another choice of orbitals often changes a share by 10 to 60% of itself, and typically moves a centre by 0.1 eV, or by 0.3 for an early metal's d and 0.7 for a metal's p."}, "notes": ["Our DFT code projects the states on free atoms' orbitals, made orthogonal by Löwdin's method, and our own script averages over energy, so counts and shares are approximate.", "A shell's centre is the mean energy of the middle 80% of its filled states, over all its element's atoms, and its marks are the means around their 10% and 90% points. Its count includes its share of the bonds, so a formally empty shell has one too.", "In our tests against measurement (in arXiv:1505.05245 and arXiv:2007.11150), r²SCAN put the d states of Zn and Cd 1.6 to 3.2 eV too high.", "Energies are from the Fermi level, and states are counted down to −17 eV. A shell may have gaps between its marks, so its centre is a mean and needn't be a level. Weight in a distant band can pull a mark far out, and the centre too.", "Densities of states are of both spins, and are converged to about 5%, except beside narrow peaks and in dips. Those at the Fermi level are averaged over about 0.1 eV, so beside a steep edge they take in its tail.", "The rest of the states lies in shells that aren't named, such as most elements' outer s, or in no orbital, as between the atoms. Most metals' empty p shells aren't projected on, so their neighbours' counts and shares take in part of that weight.", "The empty d shells of Sr and Ca are projected on for the shares, and not for the counts.", "The d shells of Sr and Ca are wide enough to take in part of the neighbours' states, so their weight at the Fermi level can be too high."], "caution": "The crystal's structure or ground state is in some doubt; see the notes after the results.", "structure": {"cell": {"a": 9.783, "b": 18.616, "c": 4.071}, "sites": [["Sr", "2a", 0, 0, 0], ["Sr", "4g", 0.0072, 0.2253, 0], ["Sr", "4h", 0.1926, 0.3968, 0.5], ["Ca", "4h", 0.1838, 0.6014, 0.5], ["Zn", "2c", 0, 0.5, 0]], "relaxed_in": "r²SCAN", "starting_structure": "a calculated one from the Alexandria database"}, "values": {"filled_shells": {"Zn 3d": {"electrons_per_atom": 10.0, "centre_eV": -7.09, "lower_mark_eV": -7.1, "upper_mark_eV": -7.0}}, "states_at_the_fermi_level_per_eV_per_atom": 0.79, "mean_states_per_eV_per_atom_in_ranges_from_the_fermi_level": {"−1.5 to 0 eV": 0.77, "−0.3 to 0 eV": 0.97, "0 to 0.3 eV": 1.0, "0 to 1.5 eV": 1.25}, "shares_at_the_fermi_level_percent": {"Sr 4d": 59, "Ca 3d": 18, "the rest": 24}, "states_at_the_fermi_level_per_eV_per_atom_of_its_element": {"Sr 4d": 0.75, "Ca 3d": 0.56, "Zn 3d": 0.006}}, "ground_state": {"method": "r²SCAN", "program": "our DFT code", "energy_above_hull_meV_per_atom": 56, "magnetic_order": "antiferromagnetic"}, "notes_on_the_results": {"notes": ["Within 1.5 eV of the Fermi level the density of states, per eV and atom and averaged over about 0.1 eV, is highest (1.44) at +1.05 eV. Within 1.5 eV of the Fermi level it is lowest (0.51) at the lower end of that range.", "The remaining notes are on the crystal's structure and ground state.", "Only some starts reach its moments, and DFT often gives such a metal moments that the real one lacks, so this one's may not be real."]}, "run_times": {"this_property": ["Our DFT code, r²SCAN single point with density of states, 2 runs (16 atoms, 108 k-points, 448-point k-mesh for the density of states, spin-polarised): 55 to 70 min each on 16 vCPUs (AMD EPYC).", "Of these, the runs added for the analysis of the shells (methods run: r²SCAN) used 15 vCPU-hours.", "Of these, the runs added for the analysis of the Fermi level (methods run: r²SCAN) used 19 vCPU-hours.", "A calculation may also rest on runs that weren't added for it."]}}